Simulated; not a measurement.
{"film": "amorphous InGaZnO₄ of low density (4.75 g/cm³)", "defect": "two H in an oxygen vacancy", "method": "Plane-wave PAW DFT in VASP 6.6.1, with the potentials In_d, Ga_d_GW, Zn, O and H, at 450 eV, in a periodic amorphous cell of about 72 metal atoms, made self-consistent at the one k-point (¼, ¼, ¼). Each run begins with a rough one in PBEsol, which in a charged cell gives a BRMIX warning, as it starts from neutral atoms. Every run is a single point at a structure that r²SCAN relaxed in our DFT code, in a cell that a learned potential had quenched. A defect's structure is a minimum from a search about one site. It needn't be the lowest there, nor its charge the stable one. The cell has one defect for about 100 O, and a uniform background cancels any charge. Its O are matched to the perfect film's by the least movement, which also names any vacant site, and a distance from the defect is from the nearest of that site and its H. r²SCAN and LAK are meta-GGAs, and HSE06 is a screened hybrid. A quadrupole coupling, as NMR sees it, is C_Q = eQV_zz/h, where V_zz is the largest principal value in size of the electric field gradient at the nucleus, with the atoms at rest and no spin. η is that tensor's asymmetry, from 0 to 1, and near 1 the sign of C_Q means little. Q is 2.85783 for ²H, −25.58 for ¹⁷O, 772 for ¹¹⁵In, 107 for ⁷¹Ga and 122 for ⁶⁷Zn, in mb (Pyykkö, Mol. Phys. 116, 1328, 2018), the last good to 8%. The cores are frozen, so their polarisation is left out. The atoms described are any H, any hydroxyl's O, the nearest metal to any H on metal and, where electrons are trapped, the nearby metal or pair of metals whose spheres gain most s electrons in r²SCAN. Beside an H, those must also match the metals that hold the electrons in our DFT code. If that leaves no O or no metal, the most changed one is added, which is that within 4 Å whose 1s level the defect moves most, up or down. In, Ga and Zn count as bonded to O within 2.65, 2.35 and 2.5 Å, and to H within 2.45, 2.2 and 2.25, and H to O within 1.3.", "film's_making": "The film is modelled by 8 cubic, periodic and stoichiometric cells of 168 atoms, with no surface and no hydrogen of their own. A learned potential cooled each from a melt, at 10 K/ps from 1,900 to 700 K, in a swollen box that it then released, which left it less dense, with wider voids. r²SCAN relaxed the cells to zero pressure, though a cube keeps a shear stress of about 1 GPa, and aged them: it put a vacancy (neutral, and +2) or a proton at each O, or a hydride beside each metal atom, relaxed, undid that and relaxed again, and kept any form that was over 0.04 eV lower with no O–O or metal–metal bond. A wider search can still find lower ones. A sputtered or ALD film isn't made so, and its structure may differ.", "known_errors": "Against PySCF's r²SCAN with all electrons in 11 small molecules, the gradients at In, Ga and Zn were on average 10 to 12% too small with the usual potentials, and 2 to 4% with semicore ones, which free the next s and p shells. With either they were about 4% too small at O, and 3% too large at H. In four cells of amorphous InGaZnO₄, semicore potentials raised In's by 10%, Ga's by 9% and Zn's by 4%. No value here is corrected for that. In five defects' cells with the usual potentials, a cutoff of 600 eV or four k-points moved an element's in r²SCAN by under 1% on average. No larger cell was tried, and no second code has repeated a film.", "lab_check": "Against seven measured couplings of Zn, Ga and O in crystalline oxides and hydroxides, r²SCAN's median miss was 20%, which misses our bar of 15%, LAK's 20% and HSE06's 18%. r²SCAN's were 20 to 26% too small at three Ga, 43% at the one Zn, and up to 17% too large at three O. With semicore potentials, which we tried afterwards, its median miss was 18%. We found none at In or H, or in a film.", "series": "Quadrupole couplings: pairs of H in oxygen vacancies in amorphous InGaZnO₄ of low density (4.75 g/cm³)", "cell": {"name": "cell 6, site 102", "atoms_with_no_defect": "In24 Ga24 Zn24 O96", "side_Å": 13.84, "film's_density_g/cm³": 4.75}, "charge": "+2", "hydrogen_is": "one H on metal and a hydroxyl", "metals_about_the_vacant_site_in_the_perfect_film": "In2GaZn", "atoms_within_4_Å_of_the_defect_or_described_below,_by_their_numbers_in_this_cell,_xyz_in_Å": "the vacant site: -0.38 -0.46 -0.02; H 167: 0.00 0.00 0.00; H 168: 1.14 -3.70 0.54; O 110: 1.23 -2.81 0.91; Ga 34: 1.34 0.46 -0.78; Zn 54: -1.05 0.75 1.42; Zn 65: 2.68 -2.15 -0.41; O 149: 2.21 -3.64 -1.63; O 75: -1.82 1.68 -0.20; In 1: -0.48 -2.30 2.00; In 15: -2.29 -1.85 -1.15; O 72: 0.34 -0.41 2.59; O 120: 2.74 -0.03 0.39; O 130: 1.86 -0.85 -1.98; O 141: -1.94 -2.86 0.65; O 139: 1.45 2.10 -1.55; O 77: -0.81 -2.19 -2.59; Ga 40: -2.06 1.53 -2.00; O 154: -2.74 -0.19 -2.32; In 11: 2.39 -0.05 2.44; O 107: -2.58 0.19 2.56; O 122: -1.11 2.57 2.28; In 8: 1.11 -2.63 -3.05; O 73: -0.83 1.40 -3.42; O 78: -4.09 -1.24 0.10; In 4: -1.32 3.65 0.38; Ga 25: 3.38 -4.70 -2.54; O 91: 4.56 -1.88 -0.16", "nuclei": [{"nucleus": "²H of atom 167", "is": "an H on metal", "neighbours_(and_how_many_O_each_metal_has)": "Ga at 1.62 Å (3 O), Zn at 1.92 Å (4 O); nearest O at 2.48 and 2.65 Å", "C_Q_MHz": {"r²SCAN": 0.071, "LAK": 0.074, "HSE06": 0.073}, "η": {"r²SCAN": 0.18, "LAK": 0.17, "HSE06": 0.2}}, {"nucleus": "²H of atom 168", "is": "a hydroxyl's H", "neighbours_(and_how_many_O_each_metal_has)": "nearest O at 0.968 and 2.42 Å; its O has Zn at 2.07 Å (5 O), In at 2.09 Å (4 O)", "C_Q_MHz": {"r²SCAN": 0.299, "LAK": 0.299, "HSE06": 0.3}, "η": {"r²SCAN": 0.09, "LAK": 0.09, "HSE06": 0.09}}, {"nucleus": "¹⁷O of atom 110", "is": "a hydroxyl's O", "neighbours_(and_how_many_O_each_metal_has)": "Zn at 2.07 Å (5 O), In at 2.09 Å (4 O); H at 0.968 Å", "from_the_defect_Å": 0.97, "in_the_perfect_film": "Zn at 1.89 Å (4 O), In at 2.07 Å (5 O), In at 2.23 Å (5 O)", "moved_from_there_Å": 0.94, "in_the_perfect_film_in_r²SCAN": {"C_Q_MHz": 5.15, "η": 0.62}, "C_Q_MHz": {"r²SCAN": 7.75, "LAK": 7.44, "HSE06": 7.89}, "η": {"r²SCAN": 0.61, "LAK": 0.71, "HSE06": 0.59}}, {"nucleus": "⁷¹Ga of atom 34", "is": "the nearest metal to an H on metal", "neighbours": "O at 1.82, 1.85 and 1.88 Å; H at 1.62 Å; nearest metal Zn at 2.96 Å", "from_the_defect_Å": 1.62, "in_the_perfect_film": "O at 1.85, 1.85, 1.88 and 1.88 Å; nearest metal Zn at 3.20 Å", "moved_from_there_Å": 0.22, "in_the_perfect_film_in_r²SCAN": {"C_Q_MHz": 9.9, "η": 0.74}, "C_Q_MHz": {"r²SCAN": 14.8, "LAK": 14.7, "HSE06": 15.4}, "η": {"r²SCAN": 0.59, "LAK": 0.6, "HSE06": 0.62}}], "other_atoms_within_4_Å": {"columns": "the atom (and its neighbours), its distance from the defect in Å, C_Q in MHz in the perfect film in r²SCAN, the same here in r²SCAN, LAK and HSE06, and η here in r²SCAN", "rows": ["Zn 54 (4 O and 1 H, was 5 O) 1.92 17.4 -11.4 -11.7 -11.5 0.76", "Zn 65 (5 O, was 4 O) 2.38 41.9 -20.4 -20.7 -21.2 0.81", "O 149 (InGaZn) 2.42 5.48 4.70 4.35 4.88 0.13", "O 75 (InGaZn) 2.48 -4.30 4.55 4.12 4.77 0.92", "In 1 (4 O, was 5 O) 2.59 336 395 388 418 0.51", "In 15 (5 O, was 6 O) 2.62 -230 213 211 227 0.95", "O 72 (In2Zn2) 2.65 -2.55 -2.81 -2.63 -2.97 0.55", "O 120 (InGa2Zn, was InGa2) 2.77 4.15 3.33 3.18 3.44 0.48", "O 130 (In2GaZn) 2.85 3.02 2.83 2.61 3.02 0.52", "O 141 (In2Zn) 2.94 4.98 5.66 5.30 5.83 0.37", "O 139 (InGaZn) 2.98 5.13 4.87 4.60 5.06 0.92", "O 77 (In3) 3.12 4.96 5.33 4.89 5.58 0.62", "Ga 40 (4 O) 3.25 -21.1 -17.7 -17.9 -18.6 0.38", "O 154 (In2Ga, was In3Ga) 3.30 1.33 2.33 2.15 2.42 0.77", "In 11 (4 O, was 5 O) 3.41 -143 -237 -233 -253 0.48", "O 107 (InZn3) 3.46 -1.73 -1.68 -1.62 -1.80 0.39", "O 122 (In2Zn2) 3.61 2.11 1.96 1.87 2.03 0.67", "In 8 (5 O) 3.74 -224 221 218 234 0.84", "O 73 (InGaZn2) 3.79 -2.87 -2.65 -2.54 -2.70 0.25", "O 78 (In2Zn2) 3.79 2.29 2.64 2.41 2.79 0.46", "In 4 (5 O) 3.90 203 -178 -174 -189 0.99", "Ga 25 (4 O) 3.94 10.1 10.3 10.4 10.6 0.63", "O 91 (InGaZn) 3.94 5.74 5.62 5.17 5.86 0.46"]}, "run_times": ["r²SCAN ground state, with core levels and field gradients, in VASP, 2 runs (168 to 169 atoms): 812 to 1,453 s each on 16 vCPUs (AMD EPYC, Intel Xeon).", "LAK ground state, with core levels and field gradients, in VASP (169 atoms): 1,227 s on 16 vCPUs (AMD EPYC).", "HSE06 ground state, with core levels and field gradients, in VASP (169 atoms): 3,194 s on 16 vCPUs (AMD EPYC)."]}